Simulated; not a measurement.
{"formula": "Sc11Ru4", "space_group": "Fm-3m", "property": "phonon spectrum", "method": {"name": "harmonic phonons by finite displacements in r²SCAN", "program": "The DFT code for the forces and phonopy 4.13 for the interpolation, with our own scripts for the force constants and sums", "known_error": "In our tests on crystals that r²SCAN makes metals without moments, the entropy at 298 K was typically 2% from the measured one and at worst 13% too low (13 crystals), the highest optical frequency at Γ, without any longitudinal shift, typically 4% and at worst 14% (14), and the zone's boundary wasn't tested."}, "notes": ["The force constants are from frozen waves at 3 distinct wavevectors, on a superlattice that is at least 18 Å across.", "The electrons are smeared by 0.15 eV, which weakens any anomaly that comes from the Fermi surface.", "The sums over the modes are given whether or not the crystal survives to each temperature, and leave out anharmonicity, thermal expansion and the electrons' part.", "The k-points can move a metal's low modes far: in our tests a denser mesh raised one by half in one metal, and made a large imaginary one real in another.", "An instability that the Fermi surface causes between the calculated wavevectors could be missed, as could a weak one to a uniform strain.", "The Debye temperature is that of a Debye spectrum with the same mean frequency, and can lie far from the usual one, which rests on the sound waves.", "The dispersion's lines are in the reciprocal axes of the conventional cell, and run from Γ up to the wave that doubles the primitive cell. A point with * is interpolated, which is least sure for the lowest branches, and can make a real mode imaginary."], "values": {"has_imaginary_modes": false, "highest_frequency_cm-1": 289, "optical_frequencies_at_gamma_cm-1": [59, 59, 59, 68, 68, 68, 74, 74, 74, 84, 84, 84, 92, 92, 104, 104, 104, 105, 105, 105, 112, 112, 118, 118, 118, 129, 129, 129, 129, 129, 129, 130, 130, 137, 137, 137, 150, 150, 150, 161, 161, 161, 161, 175, 178, 178, 178, 179, 199, 199, 199, 201, 201, 201, 207, 207, 211, 211, 211, 217, 217, 224, 233, 233, 233, 237, 237, 237, 240, 247, 247, 247, 247, 247, 247, 257, 257, 263, 263, 263, 267, 267, 267, 270, 270, 270, 284], "frequencies_at_zone_boundary_cm-1": {"L": [34, 34, 56, 58, 58, 60, 60, 67, 69, 69, 86, 86, 93, 93, 93, 93, 96, 96, 100, 100, 100, 105, 111, 113, 113, 116, 116, 118, 123, 124, 127, 127, 134, 134, 139, 140, 140, 147, 147, 152, 157, 157, 158, 158, 164, 165, 169, 172, 181, 190, 190, 190, 190, 190, 191, 191, 191, 200, 200, 202, 212, 212, 214, 216, 216, 222, 222, 227, 230, 238, 238, 243, 243, 245, 252, 252, 254, 256, 256, 256, 258, 258, 265, 265, 269, 269, 276, 276, 276, 289], "X": [41, 41, 48, 63, 63, 72, 72, 74, 78, 78, 80, 80, 82, 85, 85, 87, 88, 98, 98, 100, 100, 103, 107, 108, 116, 119, 123, 124, 124, 127, 129, 129, 134, 139, 141, 143, 143, 147, 154, 154, 155, 156, 156, 160, 162, 165, 165, 166, 166, 166, 169, 190, 191, 193, 193, 194, 202, 205, 207, 207, 215, 215, 221, 221, 222, 228, 228, 230, 230, 234, 237, 238, 238, 240, 245, 247, 249, 249, 252, 253, 258, 258, 260, 260, 266, 274, 281, 284, 284, 288]}, "dispersion_cm-1": {"(ζ, 0, 0)": {"ζ = 0": [0, 0, 0, 59, 59, 59, 68, 68, 68, 74, 74, 74, 84, 84, 84, 92, 92, 104, 104, 104, 105, 105, 105, 112, 112, 118, 118, 118, 129, 129, 129, 129, 129, 129, 130, 130, 137, 137, 137, 150, 150, 150, 161, 161, 161, 161, 175, 178, 178, 178, 179, 199, 199, 199, 201, 201, 201, 207, 207, 211, 211, 211, 217, 217, 224, 233, 233, 233, 237, 237, 237, 240, 247, 247, 247, 247, 247, 247, 257, 257, 263, 263, 263, 267, 267, 267, 270, 270, 270, 284], "ζ = 1/2*": [24, 24, 58, 58, 60, 60, 70, 70, 71, 76, 76, 79, 79, 83, 86, 90, 94, 94, 96, 103, 105, 105, 105, 114, 114, 117, 119, 124, 124, 124, 128, 129, 134, 134, 135, 142, 144, 146, 146, 146, 155, 156, 158, 158, 164, 164, 167, 174, 174, 177, 188, 190, 191, 191, 192, 197, 197, 197, 200, 211, 213, 216, 217, 217, 227, 233, 233, 233, 235, 235, 235, 241, 241, 244, 247, 250, 253, 253, 254, 255, 258, 259, 259, 260, 260, 270, 276, 278, 278, 287], "ζ = 1": [41, 41, 48, 63, 63, 72, 72, 74, 78, 78, 80, 80, 82, 85, 85, 87, 88, 98, 98, 100, 100, 103, 107, 108, 116, 119, 123, 124, 124, 127, 129, 129, 134, 139, 141, 143, 143, 147, 154, 154, 155, 156, 156, 160, 162, 165, 165, 166, 166, 166, 169, 190, 191, 193, 193, 194, 202, 205, 207, 207, 215, 215, 221, 221, 222, 228, 228, 230, 230, 234, 237, 238, 238, 240, 245, 247, 249, 249, 252, 253, 258, 258, 260, 260, 266, 274, 281, 284, 284, 288]}, "(ζ, ζ, 0)": {"ζ = 0": [0, 0, 0, 59, 59, 59, 68, 68, 68, 74, 74, 74, 84, 84, 84, 92, 92, 104, 104, 104, 105, 105, 105, 112, 112, 118, 118, 118, 129, 129, 129, 129, 129, 129, 130, 130, 137, 137, 137, 150, 150, 150, 161, 161, 161, 161, 175, 178, 178, 178, 179, 199, 199, 199, 201, 201, 201, 207, 207, 211, 211, 211, 217, 217, 224, 233, 233, 233, 237, 237, 237, 240, 247, 247, 247, 247, 247, 247, 257, 257, 263, 263, 263, 267, 267, 267, 270, 270, 270, 284], "ζ = 1/2*": [33, 38, 55, 56, 57, 65, 72, 74, 74, 76, 77, 78, 78, 83, 89, 90, 98, 99, 100, 102, 102, 107, 108, 109, 112, 112, 118, 119, 125, 128, 131, 132, 133, 137, 140, 141, 142, 142, 148, 148, 155, 159, 159, 161, 161, 163, 165, 175, 178, 179, 184, 187, 187, 190, 192, 197, 199, 202, 204, 207, 210, 212, 216, 219, 219, 221, 226, 228, 235, 237, 240, 240, 244, 244, 247, 248, 248, 251, 255, 256, 259, 260, 261, 265, 267, 271, 277, 279, 279, 288], "ζ = 1": [41, 41, 48, 63, 63, 72, 72, 74, 78, 78, 80, 80, 82, 85, 85, 87, 88, 98, 98, 100, 100, 103, 107, 108, 116, 119, 123, 124, 124, 127, 129, 129, 134, 139, 141, 143, 143, 147, 154, 154, 155, 156, 156, 160, 162, 165, 165, 166, 166, 166, 169, 190, 191, 193, 193, 194, 202, 205, 207, 207, 215, 215, 221, 221, 222, 228, 228, 230, 230, 234, 237, 238, 238, 240, 245, 247, 249, 249, 252, 253, 258, 258, 260, 260, 266, 274, 281, 284, 284, 288]}, "(ζ, ζ, ζ)": {"ζ = 0": [0, 0, 0, 59, 59, 59, 68, 68, 68, 74, 74, 74, 84, 84, 84, 92, 92, 104, 104, 104, 105, 105, 105, 112, 112, 118, 118, 118, 129, 129, 129, 129, 129, 129, 130, 130, 137, 137, 137, 150, 150, 150, 161, 161, 161, 161, 175, 178, 178, 178, 179, 199, 199, 199, 201, 201, 201, 207, 207, 211, 211, 211, 217, 217, 224, 233, 233, 233, 237, 237, 237, 240, 247, 247, 247, 247, 247, 247, 257, 257, 263, 263, 263, 267, 267, 267, 270, 270, 270, 284], "ζ = 1/4*": [21, 21, 52, 58, 59, 59, 67, 68, 68, 73, 73, 80, 81, 81, 91, 94, 94, 98, 98, 107, 109, 109, 110, 111, 111, 113, 118, 118, 123, 123, 127, 129, 131, 131, 137, 137, 140, 140, 146, 153, 156, 156, 158, 162, 164, 164, 167, 177, 179, 182, 182, 185, 185, 193, 195, 201, 201, 204, 204, 209, 209, 210, 218, 218, 220, 227, 233, 233, 237, 237, 239, 242, 246, 246, 250, 250, 250, 250, 253, 253, 257, 261, 261, 264, 270, 270, 273, 274, 274, 287], "ζ = 1/2": [34, 34, 56, 58, 58, 60, 60, 67, 69, 69, 86, 86, 93, 93, 93, 93, 96, 96, 100, 100, 100, 105, 111, 113, 113, 116, 116, 118, 123, 124, 127, 127, 134, 134, 139, 140, 140, 147, 147, 152, 157, 157, 158, 158, 164, 165, 169, 172, 181, 190, 190, 190, 190, 190, 191, 191, 191, 200, 200, 202, 212, 212, 214, 216, 216, 222, 222, 227, 230, 238, 238, 243, 243, 245, 252, 252, 254, 256, 256, 256, 258, 258, 265, 265, 269, 269, 276, 276, 276, 289]}}, "density_of_states": {"bin_width_cm-1": 20, "percent_of_modes": [0, 2, 3, 7, 9, 9, 9, 9, 7, 8, 9, 8, 11, 7, 2]}, "mean_frequency_cm-1": 167, "mean_frequency_by_element_cm-1": {"Sc": 185, "Ru": 119}, "debye_temperature_of_the_mean_frequency_K": 320, "widest_gap_cm-1": 0, "zero_point_energy_meV_per_atom": 31.1, "vibrational_free_energy_meV_per_atom": {"50 K": 30, "100 K": 27, "200 K": 7, "298 K": -23, "600 K": -157, "1000 K": -396}, "vibrational_entropy_J_per_K_mol_atoms": {"50 K": 3.6, "100 K": 11.4, "200 K": 24.7, "298 K": 33.8, "600 K": 50.6, "1000 K": 63.3}, "isochoric_heat_capacity_J_per_K_mol_atoms": {"50 K": 7.1, "100 K": 15.7, "200 K": 21.8, "298 K": 23.4, "600 K": 24.6, "1000 K": 24.8}, "isochoric_specific_heat_at_298_K_J_per_g_K": 0.391, "mean_on_site_force_constant_N_per_m": {"Sc": 102, "Ru": 100}, "rms_displacement_along_one_axis_at_298_K_Å": {"Sc": 0.106, "Ru": 0.103}, "rms_displacement_along_one_axis_at_0_K_Å": {"Sc": 0.05, "Ru": 0.042}}, "structure": {"cell": {"a": 13.336}, "sites": [["Sc", "24e", 0.1974, 0, 0], ["Sc", "32f", 0.156, 0.156, 0.156], ["Sc", "32f", 0.3835, 0.3835, 0.3835], ["Ru", "4a", 0, 0, 0], ["Ru", "4b", 0.5, 0.5, 0.5], ["Ru", "24d", 0, 0.25, 0.25]], "relaxed_in": "r²SCAN", "starting_structure": "a calculated one from the Materials Project"}, "ground_state": {"method": "r²SCAN", "program": "dft", "energy_above_hull_meV_per_atom": 0, "magnetic_order": "none"}, "notes_on_the_results": {"notes": ["The zone's boundary is listed only where a wave doubles the cell. The softest mode there has 52% of its kinetic energy on Ru and 48% on Sc, and moves the atoms mostly across the wavevector. Ru moves furthest.", "The spectrum has no gap wider than 6 cm⁻¹."]}, "run_times": {"this_property": ["r²SCAN single point, 29 runs: from 18 s (30 atoms, 6×6×6 k-mesh) to 12 min (60 atoms, 108 k-points) on 16 vCPUs, summing to 2.7 h.", "phonopy, phonon spectrum and thermal properties from given force constants (30 atoms): 2 s on 4 vCPUs (Intel Xeon).", "phonopy, phonon density of states from given force constants (30 atoms): 2 s on 4 vCPUs (Intel Xeon).", "phonopy, phonon dispersion from given force constants (30 atoms): 2 s on 4 vCPUs (Intel Xeon).", "Together these used 44 vCPU-hours."]}}